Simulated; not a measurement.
{"formula": "Dy2S3", "space_group": "Pnma", "property": "the band gap in LAK, TASK, mTASK or HLE17, semilocal stand-ins for a hybrid", "method": {"name": "a meta-GGA made for gaps, starting from the crystal as relaxed in r²SCAN", "program": "VASP 6.6.1", "settings": {"functional": "LAK"}, "run_in": "LAK", "in_general": "Each meta-GGA is self-consistent on the ground state's structure and magnetic order, without spin–orbit coupling. In our tests against measured gaps, mean errors for s–p semiconductors and wide-gap insulators were: TASK +0.1 and −0.5 eV, mTASK +0.4 and +0.5, LAK −0.2 and −2.4, HLE17 −0.3 and −1.7, and r²SCAN −0.6 and −2.5. All were low for oxides with empty d shells, and TASK averaged −0.7 in oxides and fluorides. VASP gives the levels, and our own scripts find the band edges. Any check in GPAW calls Libxc through a wrapper of our own for LAK and HLE17, and makes some of its PAW files afresh.", "caveats": ["Our PAW files hold the 4f electrons of Dy in the core, as those of a trivalent ion, so its 4f moments and levels are left out unless a method treats that shell by name."]}, "structure": {"cell": {"a": 7.303, "b": 3.876, "c": 15.158}, "sites": [["Dy", "4c", 0.1392, 0.25, 0.2049], ["Dy", "4c", 0.2661, 0.25, 0.9575], ["S", "4c", 0.0105, 0.25, 0.3927], ["S", "4c", 0.1521, 0.25, 0.7816], ["S", "4c", 0.377, 0.25, 0.5679]], "relaxed_in": "r²SCAN", "starting_structure": "a measured one from the Crystallography Open Database"}, "values": {"band_gap_in_LAK_in_eV": 1.34, "excess_of_the_least_direct_gap_over_the_band_gap_in_LAK_in_eV": 0.04}, "notes_on_the_results": {"notes": ["Band gap in LAK, by VASP, on the structure that r²SCAN gave: 1.34 eV, indirect, from a point near k = (0.4, 0, 0) to Γ. The least direct gap is 1.38 eV, at Γ. Here k is in the reciprocal axes of the conventional cell.", "Band gap in r²SCAN itself, by our DFT code in the ground state: 1.03 eV, indirect, from a point near k = (0.4, 0, 0) to Γ."]}, "run_times": {"this_calculation": ["VASP, LAK ground state and band-edge search (20 atoms, 24 k-points): 10 min on 16 vCPUs (AMD EPYC)."]}}